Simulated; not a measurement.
{"formula": "Sc3Mg3PdAu2", "space_group": "P-62m", "property": "electric field gradients and quadrupole couplings", "method": {"name": "r²SCAN", "program": "our DFT code", "known_error": "These runs use's own PAW data, which differ from the ground state's."}, "notes": ["The gradients are for atoms at rest. Vzz is the tensor's principal value of largest size. A coupling is the size of eQVzz/h, for the isotope's tabulated quadrupole moment Q (Stone, IAEA, INDC(NDS)-0833, 2021).", "Spin–orbit coupling is left out, which can move the gradients at and beside Au. In our tests it moved some heavy elements' by next to nothing, and Bi's in Bi₂Se₃ by over half."], "caution": "Some of these results are doubtful; see the notes after them.", "values": {"sites": {"Sc": {"Vzz_1e21_V_per_m2": 1.41, "asymmetry": 0.65, "isotope": "45Sc", "quadrupole_coupling_size_MHz": 7.48, "highest_NQR_line_MHz": 1.53}, "Mg": {"Vzz_1e21_V_per_m2": -0.38, "asymmetry": 0.14, "isotope": "25Mg", "quadrupole_coupling_size_MHz": 1.83, "highest_NQR_line_MHz": 0.547}, "Pd": {"Vzz_1e21_V_per_m2": 2.38, "asymmetry": 0.0, "isotope": "105Pd", "quadrupole_coupling_size_MHz": 38.0, "highest_NQR_line_MHz": 11.4}, "Au": {"Vzz_1e21_V_per_m2": 13.8, "asymmetry": 0.0, "Vzz_axis": "along c", "isotope": "197Au", "quadrupole_coupling_size_MHz": 182, "highest_NQR_line_MHz": 91.1}}}, "structure": {"cell": {"a": 7.299, "c": 3.856}, "sites": [["Sc", "3f", 0.4088, 0, 0], ["Mg", "3g", 0.7502, 0, 0.5], ["Pd", "1a", 0, 0, 0], ["Au", "2d", "1/3", "2/3", 0.5]], "relaxed_in": "r²SCAN", "starting_structure": "a calculated one from the Open Quantum Materials Database"}, "ground_state": {"method": "r²SCAN", "program": "our DFT code", "energy_above_hull_meV_per_atom": 17, "magnetic_order": "none"}, "notes_on_the_results": {"notes": ["By Löwdin's projections in our DFT code, Au's d orbitals hold 9.65 electrons, and dxy + dx²−y² − (dxz + dyz)/2 − dz² is +0.01, with z along the axis of Vzz. These counts move charge from anions to cations, so they compare only between sites with like neighbours, and to about 0.03 electron. A positive imbalance makes Vzz more positive, but uneven p orbitals, which aren't counted, often outweigh it.", "The gradient at Pd is what is left of large parts that cancel. In our repeats of gradients over 0.3 × 10²¹ V/m² that passed our other checks, our DFT code's and VASP's sizes differed by over a quarter at 3 of 36 sites of Pd.", "The gradient at Au is less sure than the known error says. Those of linear gold(I) were 11 to 38% too small, and those of square-planar gold(III) up to 1.9 mm/s off, most of all where the measured one is near zero.", "At Sc, Mg and Pd, a coarser mesh of k-points may change the gradient by up to a quarter, or by 0.04 × 10²¹ V/m² where it is small."]}, "run_times": {"this_property": ["Our DFT code, r²SCAN single point with electric field gradients (9 atoms, 2,541 k-points): 2.7 min on 4 vCPUs (Intel Xeon).", "Our DFT code, r²SCAN single point with electric field gradients on a coarser k-mesh as a check (9 atoms, 1,377 k-points): 61 s on 4 vCPUs (Intel Xeon).", "Our DFT code, r²SCAN single point (9 atoms, 637 k-points): 31 s on 4 vCPUs (AMD EPYC).", "Together these used 17 vCPU-minutes."]}}